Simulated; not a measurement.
{"formula": "BaInGa3", "space_group": "I4mm", "property": "Bader charges", "method": {"name": "r²SCAN, with Bader's analysis of the density", "program": "our DFT code", "known_error": "In our tests on over 100 crystals, our DFT code's and VASP's mean charges of an element differed by 0.01 e in the median, and by about 0.3 e at most, in perchlorates, where our DFT code's match a calculation with all the electrons."}, "notes": ["Sites are numbered by element in the order of the structure's list, and are given only where an element's atoms differ by 0.05 e or more.", "A Bader charge is not an oxidation state: in a salt it's usually smaller, and in an alloy it also counts how the atoms share the space.", "Our own script averages the atoms' charges, and gives any maximum of the density on a bond between two like atoms of a non-metal or metalloid to those atoms.", "Electrons between the atoms, as in an electride, count as an atom's unless the density has a maximum there."], "structure": {"cell": {"a": 4.708, "c": 11.041}, "sites": [["Ba", "2a", 0, 0, 0], ["In", "2a", 0, 0, 0.3766], ["Ga", "2a", 0, 0, 0.6252], ["Ga", "4b", 0, 0.5, 0.2404]], "relaxed_in": "r²SCAN", "starting_structure": "a calculated one from the Alexandria database"}, "values": {"mean_charges_e": {"Ba": 1.23, "In": -0.3, "Ga": -0.31}, "charges_of_unlike_sites_e": {"Ga1": -0.36, "Ga2": -0.29}, "mean_basin_volumes_Å3": {"Ba": 27.4, "In": 27.0, "Ga": 22.7}}, "ground_state": {"method": "r²SCAN", "program": "our DFT code", "energy_above_hull_meV_per_atom": 30, "magnetic_order": "none"}, "run_times": {"this_property": ["Our DFT code, r²SCAN single point with Bader charges (5 atoms, 864 k-points): 26 s on 4 vCPUs (AMD EPYC)."]}}